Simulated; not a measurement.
{"formula": "La6Sb3As2Te", "space_group": "C2/m", "property": "Mössbauer parameters", "of": {"nucleus": "121Sb"}, "method": {"name": "r²SCAN+rVV10", "program": "dft", "known_error": "In our tests its isomer shifts missed 16 measured ones by 0.5 mm/s on average, and its quadrupole couplings missed 83 measured ones of various elements, three of them Sb's, by 10% in the median."}, "notes": ["The parameters are for atoms at rest. Velocities are for the γ ray of 37.13 keV. The coupling is eQVzz, for the ground level's tabulated quadrupole moment Q of −543 mb (Stone, IAEA, INDC(NDS)-0833, 2021). A site's number counts its element's sites in the structure's order.", "The isomer shift is against InSb, from the density at the nucleus by a straight line that is fitted to the measured shifts of 16 sites. In our tests that line put InSb itself at +0.47 mm/s, and not at zero. How well it ranks similar crystals hasn't been tested.", "Spin–orbit coupling is left out, which can move the gradients at and beside Sb and Te. In our tests it moved some heavy elements' by next to nothing, and Bi's in Bi₂Se₃ by over half."], "values": {"sites": {"Sb1": {"isomer_shift_mm_per_s": 1.09, "quadrupole_coupling_mm_per_s": -1.18, "Vzz_1e21_V_per_m2": 2.68, "asymmetry": 0.7, "Vzz_axis": "towards a neighbouring La"}, "Sb2": {"isomer_shift_mm_per_s": 1.08, "quadrupole_coupling_mm_per_s": 0.74, "Vzz_1e21_V_per_m2": -1.68, "asymmetry": 0.33, "Vzz_axis": "at 19° to its shortest bond (to La)"}}, "mean_isomer_shift_mm_per_s": 1.09}, "structure": {"cell": {"a": 19.703, "b": 4.519, "c": 9.068, "beta": 103.15}, "sites": [["La", "4i", 0.1705, 0, 0.0756], ["La", "4i", 0.1704, 0, 0.5967], ["La", "4i", 0.4944, 0, 0.2413], ["Sb", "2a", 0, 0, 0], ["Sb", "4i", 0.3367, 0, 0.6668], ["As", "4i", 0.3326, 0, 0.1662], ["Te", "2c", 0, 0, 0.5]], "relaxed_in": "r²SCAN+rVV10", "starting_structure": "a calculated one from the Alexandria database"}, "ground_state": {"method": "r²SCAN+rVV10", "program": "dft", "energy_above_hull_meV_per_atom": 20, "magnetic_order": "none"}, "notes_on_the_results": {"notes": ["By Löwdin's projections, Sb1's valence shell holds 1.52 s and 3.88 p electrons, of which the p orbital along the axis of Vzz holds 1.30 electrons, and the two across it 1.29 each on average; Sb2's valence shell holds 1.54 s and 3.91 p electrons, of which the p orbital along the axis of Vzz holds 1.30 electrons, and the two across it 1.30 each on average. These counts move charge from anions to cations, so they compare only between sites with like neighbours, and to about 0.03 electron. In our tests an imbalance of under 0.2 electron followed the gradient poorly. In a few test crystals an s electron was worth about −19 mm/s of shift, and a p electron +1."]}, "run_times": {"this_property": ["r²SCAN+rVV10 single point with electric field gradients, 2 runs (12 atoms): 27 s (270 k-points) and 53 s (576 k-points) on 16 vCPUs (AMD EPYC).", "r²SCAN+rVV10 single point (12 atoms, 270 k-points): 34 s on 16 vCPUs (AMD EPYC).", "Together these used 30 vCPU-minutes."]}}